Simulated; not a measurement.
{"formula": "Li3Nb7O19", "space_group": "P6_3/m", "property": "electric field gradients and quadrupole couplings", "method": {"name": "r²SCAN", "program": "dft", "known_error": "In our tests on 74 crystals, 83 quadrupole couplings of various elements lay typically 10% from the measured ones, and within 25% four times in five, though small ones can be far off."}, "notes": ["The gradients are for atoms at rest. Vzz is the tensor's principal value of largest size. A coupling is the size of eQVzz/h, for the isotope's tabulated quadrupole moment Q (Stone, IAEA, INDC(NDS)-0833, 2021). A site's number counts its element's sites in the structure's order.", "The remaining notes are on the crystal's structure and ground state.", "The gap in r²SCAN is typically 20 to 30% too narrow, by our tests."], "structure": {"cell": {"a": 6.251, "c": 19.899}, "sites": [["Li", "6g", 0.5, 0, 0], ["Nb", "2b", 0, 0, 0], ["Nb", "12i", 0.0284, 0.3344, 0.155], ["O", "4e", 0, 0, 0.1642], ["O", "4f", "1/3", "2/3", 0.1402], ["O", "6h", 0.0753, 0.3642, 0.25], ["O", "12i", 0.0581, 0.291, 0.0547], ["O", "12i", 0.0897, 0.4235, 0.6495]], "relaxed_in": "r²SCAN", "starting_structure": "a calculated one from the Materials Project"}, "values": {"sites": {"Li": {"Vzz_1e21_V_per_m2": -0.51, "asymmetry": 0.39, "isotope": "7Li", "quadrupole_coupling_size_MHz": 0.494, "highest_NQR_line_MHz": 0.253}, "Nb1": {"Vzz_1e21_V_per_m2": 4.54, "asymmetry": 0.0, "Vzz_axis": "along c", "isotope": "93Nb", "quadrupole_coupling_size_MHz": 35.1, "highest_NQR_line_MHz": 5.85}, "Nb2": {"Vzz_1e21_V_per_m2": 12.3, "asymmetry": 0.44, "Vzz_axis": "at right angles to c", "isotope": "93Nb", "quadrupole_coupling_size_MHz": 94.9, "highest_NQR_line_MHz": 15.6}, "O1": {"Vzz_1e21_V_per_m2": -2.89, "asymmetry": 0.0, "isotope": "17O", "quadrupole_coupling_size_MHz": 1.79, "highest_NQR_line_MHz": 0.537}, "O2": {"Vzz_1e21_V_per_m2": -2.29, "asymmetry": 0.0, "isotope": "17O", "quadrupole_coupling_size_MHz": 1.42, "highest_NQR_line_MHz": 0.425}, "O3": {"Vzz_1e21_V_per_m2": -2.12, "asymmetry": 0.76, "isotope": "17O", "quadrupole_coupling_size_MHz": 1.31, "highest_NQR_line_MHz": 0.361}, "O4": {"Vzz_1e21_V_per_m2": 1.54, "asymmetry": 0.3, "isotope": "17O", "quadrupole_coupling_size_MHz": 0.953, "highest_NQR_line_MHz": 0.281}, "O5": {"Vzz_1e21_V_per_m2": 2.57, "asymmetry": 0.48, "isotope": "17O", "quadrupole_coupling_size_MHz": 1.59, "highest_NQR_line_MHz": 0.458}}}, "ground_state": {"method": "r²SCAN", "program": "dft", "energy_above_hull_meV_per_atom": 85, "magnetic_order": "none"}, "notes_on_the_results": {"notes": ["By Löwdin's projections, Nb1's d orbitals hold 3.00 electrons, and dxy + dx²−y² − (dxz + dyz)/2 − dz² is +0.10, with z along the axis of Vzz; Nb2's d orbitals hold 2.96 electrons, and dxy + dx²−y² − (dxz + dyz)/2 − dz² is +0.06, with z along the axis of Vzz. These counts move charge from anions to cations, so they compare only between sites with like neighbours, and to about 0.03 electron. A positive imbalance makes Vzz more positive, but uneven p orbitals, which aren't counted, often outweigh it."]}, "run_times": {"this_property": ["r²SCAN single point with electric field gradients (58 atoms, 72 k-points): 18 s on 16 vCPUs (AMD EPYC).", "r²SCAN single point (58 atoms, 72 k-points): 30 s on 16 vCPUs (AMD EPYC).", "Together these used 13 vCPU-minutes."]}}